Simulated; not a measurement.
{"formula": "Li2TlPuO6", "space_group": "R3", "property": "effective masses", "method": {"name": "r²SCAN without spin–orbit coupling or phonons, as the bare bands' conductivity masses, averaged over each edge's carriers at 300 K", "program": "The DFT code and BoltzTraP2 26.3.1", "known_error": "We have no test on magnets or on f bands, whose masses depend strongly on the functional."}, "notes": ["A carrier's mass is the harmonic mean over directions.", "The distance to the next band is the least at one k-point, among the states within 0.1 eV of the edge.", "The moments are held in their order, which a real crystal may have lost at 300 K. Another order, even of nearly the same energy, can halve or double a heavy mass.", "In reality an actinide's 5f bands are much changed by spin–orbit coupling and by correlation, which are left out, so the figures for any edge that is made of them are only a rough guide.", "The remaining notes are on the crystal's structure and ground state.", "A partly filled 5f shell has several states in r²SCAN, and a calculation can end in one that is up to 0.1 eV per atom above the lowest, with another gap and another ranking of the magnetic orders.", "r²SCAN puts the filled 5f levels of plutonium too high and the empty ones too low, so the real gap may be much wider than r²SCAN's, as it was by 1.5 to 2 eV in our tests of three dioxides.", "r²SCAN can choose the wrong magnetic order, or give one to a crystal that really has none."], "caution": "Some of these results are doubtful; see the notes after them.", "values": {"electron_mass_mₑ": 1.2, "electron_masses_by_direction_mₑ": {"in the ab plane": 1.3, "along c": 0.94}, "electron_density_of_states_mass_mₑ": 1.2, "effective_density_of_conduction_states_at_300_K_per_cm3": 3.1e+19, "distance_to_the_next_conduction_band_of_its_spin_eV": 0.53, "hole_mass_mₑ": 2.3, "hole_masses_by_direction_mₑ": {"in the ab plane": 2.7, "along c": 1.8}, "hole_density_of_states_mass_mₑ": 6.2, "effective_density_of_valence_states_at_300_K_per_cm3": 3.9e+20, "distance_to_the_next_valence_band_of_its_spin_eV": 0.06}, "structure": {"cell": {"a": 5.333, "c": 14.588}, "sites": [["Li", "3a", 0, 0, 0], ["Li", "3a", 0, 0, 0.4811], ["Tl", "3a", 0, 0, 0.2088], ["Pu", "3a", 0, 0, 0.702], ["O", "9b", 0.0072, 0.7052, 0.6191], ["O", "9b", 0.0073, 0.3577, 0.4418]], "relaxed_in": "r²SCAN", "starting_structure": "a calculated one from the Alexandria database"}, "ground_state": {"method": "r²SCAN", "program": "dft", "energy_above_hull_meV_per_atom": 65, "magnetic_order": "antiferromagnetic"}, "notes_on_the_results": {"notes": ["The gap of these bands, 1.22 eV, is well under HSE06's, 2.20, so their edges may be other states than the real ones, or have other shapes.", "The magnetic cell is twice as large as the crystal's primitive cell. That folds the bands, so the next band can be the same one, brought from another wavevector.", "The remaining notes are on the crystal's structure and ground state.", "The ground state's moments on plutonium are the spins alone, without the orbital moments that spin–orbit coupling brings. The real moments on plutonium, and their order, may be quite different, or they may vanish."]}, "run_times": {"this_property": ["r²SCAN single point with band energies, 5 runs (20 atoms, 196 k-points, spin-polarised): from 50 s (bands at 46 k-points) to 2.0 min (bands at 299 k-points) on 16 vCPUs, summing to 5.8 min.", "BoltzTraP2, band interpolation and Boltzmann transport (20 atoms, 14 bands, 571 irreducible k-points): 11 s on 4 vCPUs (AMD EPYC).", "Together these used 93 vCPU-minutes."]}}